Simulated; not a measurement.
{"formula": "Na2Te2O5", "space_group": "C2/c", "property": "point defect", "of": {"defect": "interstitial H"}, "method": {"name": "HSE06 supercell at one k-point, with the atoms held where r²SCAN left them after a search in PBEsol, and corrected for its size", "program": "VASP 6.6.1, with our DFT code for the band gap and the permittivities, and pydefect 0.10.1 for the correction", "known_error": "Hydrogen's levels were 0.09 eV from measured ones on average in eight semiconductors, though in wide gaps it came out deep where a shallow state is also seen."}, "notes": ["Charges from +1 to −1 were calculated, in a supercell of 72 atoms whose images lie 9.8 Å apart. There, at one mean-value k-point, away from Γ, VASP relaxed twelve defect structures with PBEsol, and then, with r²SCAN, the best at each charge that the defect held. A relaxation stops, often at its first step in the second functional, once it is predicted to gain under 4 meV more in the first or 8 meV in the second, and that gain is counted. One that runs out of steps may have up to 50 meV left. The size correction (after Kumagai and Oba) uses a static permittivity of 6 to 40 by axis.", "Only its likeliest places were calculated, so a lower one may have been missed. Only the nearest neighbours are listed, so longer bonds may be left out.", "The remaining notes are on the crystal's structure and ground state.", "The gap in r²SCAN is typically 20 to 30% too narrow, by our tests."], "caution": "Some of these results are doubtful; see the notes after them.", "values": {"host_band_gap_eV": 4.09, "stable_charges": [1, -1], "further_charges_may_be_stable": true, "transition_levels": [{"charges": "+1/-1", "above_valence_band_eV": 3.15, "below_conduction_band_eV": 0.94}]}, "structure": {"cell": {"a": 23.513, "b": 4.894, "c": 9.741, "beta": 102.63}, "sites": [["Na", "8f", 0.0511, 0.0174, 0.4111], ["Na", "8f", 0.1709, 0.0068, 0.706], ["Te", "8f", 0.06, 0.4954, 0.1779], ["Te", "8f", 0.1896, 0.4114, 0.4537], ["O", "8f", 0.046, 0.47, 0.861], ["O", "8f", 0.0523, 0.1194, 0.1549], ["O", "8f", 0.1459, 0.4958, 0.248], ["O", "8f", 0.1475, 0.0989, 0.4621], ["O", "8f", 0.2469, 0.252, 0.3654]], "relaxed_in": "r²SCAN", "starting_structure": "a measured one from the Crystallography Open Database"}, "ground_state": {"method": "r²SCAN", "program": "our DFT code", "energy_above_hull_meV_per_atom": 0, "magnetic_order": "none"}, "notes_on_the_results": {"notes": ["VASP then ran HSE06 on three of the defect's structures and on the perfect cell, with the atoms held. Those are the states that were stable in r²SCAN or might become so, and the hybrid hasn't tested any other charge. The valence-band top is the perfect cell's highest level, moved by r²SCAN's step from its k-point to the true top, and the gap of 4.1 eV is HSE06's by our DFT code. These values leave out spin–orbit coupling, which narrows the ground state's gap by 0.04 eV.", "As the Fermi level rises through the gap, the defect's charge goes from +1 to −1. (+1/−1) lies 3.15 eV above the valence-band top and 0.94 eV below the conduction-band bottom. It takes more than one electron at once, but there the charge 0 lies 0.01 eV higher, so near that a negative U isn't shown.", "Counting from the valence-band top, the study from r²SCAN's energies, in the same gap, has (+1/−1) at 2.97 eV.", "At a charge of +1, it has 1 O at 1.06 Å. At a charge of −1, it has 1 Te at 1.97 Å.", "HSE06 often makes so wide a gap too narrow, by a few tenths of an eV or, in the widest, by over 2 eV, so levels may lie further from one edge or both than is given, and one just inside the true gap may be missed."]}, "run_times": {"this_property": ["Our DFT code, r²SCAN single point (36 atoms, 25 k-points): 34 s on 4 vCPUs (Intel Xeon Platinum 8259CL).", "Our DFT code, HSE06 single point with band energies (36 atoms, 10 k-points, bands at 4 k-points): 4.7 min on 16 vCPUs (Intel Xeon).", "Our DFT code, r²SCAN single point with band energies (36 atoms, 36 k-points, bands at 4 k-points): 36 s on 4 vCPUs (Intel Xeon 6975P-C).", "Our DFT code, r²SCAN DFPT Γ-point phonons, permittivity and Born charges with their ground state (36 atoms, 25 k-points, further k-points of its own for the field's response): 8 s on one H100 GPU.", "pydefect, finite-size charge corrections, 14 runs: 2 to 4 s each on 4 vCPUs (AMD EPYC), summing to 43 s.", "Its runs, timed or not, include those on the perfect crystal, and the semilocal search for the defect's structures."]}}